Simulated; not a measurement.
{"formula": "CsErCdTe3", "space_group": "Cmcm", "property": "phonon spectrum", "method": {"name": "harmonic phonons by finite displacements in r²SCAN+rVV10", "program": "Our DFT code for the forces and phonopy 4.13 for the interpolation, with our own scripts for the force constants and sums", "known_error": "In our tests of r²SCAN on insulators without moments, the highest optical frequency at Γ, without any longitudinal shift, was typically 1.3% from the measured one (91 crystals) and the entropy at 298 K 1.2% (62), with nine in ten within about 6 and 4%, but one soft polar mode was 30% too low."}, "notes": ["The force constants are from frozen waves at 6 distinct wavevectors, on a superlattice that is at least 8 Å across.", "The LO–TO splitting is from Born charges and ε∞ found by perturbation theory in our DFT code with r²SCAN.", "The optical frequencies at Γ are without the shift of the longitudinal modes.", "On a superlattice under 10 Å across the displacements may be off by 5% or more, since it has few of the long waves on which they rest.", "The sums over the modes are given whether or not the crystal survives to each temperature, and leave out anharmonicity and thermal expansion.", "The sums also lack the part of the 4f electrons that are held in the core.", "An instability between the calculated wavevectors could be missed, as could a weak one to a uniform strain.", "The Debye temperature is that of a Debye spectrum with the same mean frequency, and can lie far from the usual one, which rests on the sound waves.", "The dispersion's lines are in the reciprocal axes of the conventional cell, and run from Γ up to the wave that doubles the primitive cell. A point with * is interpolated, which is least sure for the lowest branches, and can make a real mode imaginary. At ζ = 0 the longitudinal modes have their shift for that direction. On a superlattice under 10 Å across, a low mode with * can be off by half or more, as one was in our test of HfVGe.", "Wavevectors q are in the reciprocal axes of the conventional cell. After ≡ comes the shortest equivalent one.", "Our tests of these vibrations against measurement had no crystal with a partly filled 4f shell in the core.", "The values leave out spin–orbit coupling.", "The remaining notes are on the crystal's structure and ground state.", "Er is calculated as trivalent, with its 4f electrons held in the core, so their moment and levels are left out. Its PAW file is pslibrary's, regenerated with an added f projector that was set by agreement with VASP.", "The gap in r²SCAN+rVV10 is typically 20 to 30% too narrow, by our tests.", "With spin–orbit coupling a gap in r²SCAN+rVV10 is usually too narrow, so it needn't be nearer the real one than the gap without.", "The ground state's values with spin–orbit coupling are our DFT code's without it, plus the changes that VASP finds in r²SCAN, since our DFT code can't add it with our PAW files that hold 4f electrons in the core."], "caution": "The crystal's structure or ground state is in some doubt; see the notes after the results.", "structure": {"cell": {"a": 4.465, "b": 16.732, "c": 11.707}, "sites": [["Cs", "4c", 0, 0.2511, 0.25], ["Er", "4a", 0, 0, 0], ["Cd", "4c", 0, 0.5416, 0.25], ["Te", "4c", 0, 0.9362, 0.25], ["Te", "8f", 0, 0.3762, 0.5435]], "relaxed_in": "r²SCAN+rVV10", "starting_structure": "a measured one from the Crystallography Open Database"}, "values": {"has_imaginary_modes": false, "highest_frequency_cm-1": 176, "optical_frequencies_at_gamma_cm-1": [31, 38, 39, 39, 48, 50, 55, 56, 56, 56, 59, 64, 67, 69, 85, 87, 90, 97, 97, 98, 104, 109, 121, 122, 124, 129, 130, 132, 133, 144, 164, 168, 171], "highest_longitudinal_frequency_at_gamma_cm-1": 176, "frequencies_at_zone_boundary_cm-1": {"q = (1, 0, 0) ≡ (0, 1, 0)": [17, 22, 28, 31, 38, 39, 43, 45, 45, 45, 51, 56, 57, 62, 67, 68, 69, 85, 87, 93, 97, 97, 98, 104, 110, 121, 123, 124, 131, 131, 133, 134, 144, 166, 171, 174], "q = (0, 0, 1/2)": [18, 18, 23, 23, 39, 39, 47, 47, 51, 51, 56, 56, 58, 58, 65, 65, 75, 75, 86, 86, 97, 97, 104, 104, 123, 123, 127, 127, 133, 133, 134, 134, 152, 152, 174, 174], "q = (1, 0, 1/2) ≡ (0, 1, 1/2)": [25, 25, 31, 31, 41, 41, 44, 44, 51, 51, 53, 53, 55, 55, 65, 65, 76, 76, 86, 86, 97, 97, 104, 104, 124, 124, 127, 127, 128, 128, 133, 133, 154, 154, 174, 174], "q = (1/2, 1/2, 0)": [36, 37, 40, 43, 45, 48, 52, 54, 55, 57, 59, 61, 63, 71, 73, 79, 79, 87, 87, 93, 94, 104, 110, 110, 110, 113, 120, 120, 130, 131, 138, 143, 147, 151, 164, 171], "q = (1/2, 1/2, 1/2)": [38, 38, 41, 41, 50, 50, 53, 53, 57, 57, 61, 61, 66, 66, 74, 74, 81, 81, 90, 90, 99, 99, 107, 107, 117, 117, 120, 120, 130, 130, 142, 142, 146, 146, 168, 168]}, "dispersion_cm-1": {"(ζ, 0, 0)": {"ζ = 0": [0, 0, 0, 31, 38, 39, 39, 48, 50, 55, 56, 56, 56, 59, 64, 67, 69, 85, 87, 90, 97, 98, 104, 109, 121, 122, 122, 124, 129, 130, 132, 144, 151, 164, 168, 171], "ζ = 1/2*": [38, 39, 40, 41, 43, 48, 51, 52, 56, 58, 60, 61, 63, 71, 72, 79, 80, 87, 87, 93, 94, 104, 110, 110, 110, 113, 120, 120, 130, 131, 138, 143, 147, 151, 164, 171], "ζ = 1": [17, 22, 28, 31, 38, 39, 43, 45, 45, 45, 51, 56, 57, 62, 67, 68, 69, 85, 87, 93, 97, 97, 98, 104, 110, 121, 123, 124, 131, 131, 133, 134, 144, 166, 171, 174]}, "(0, ζ, 0)": {"ζ = 0": [0, 0, 0, 31, 38, 39, 39, 48, 50, 55, 56, 56, 57, 59, 64, 67, 78, 85, 87, 90, 97, 97, 98, 104, 109, 121, 122, 124, 129, 132, 133, 134, 144, 168, 171, 171], "ζ = 1/2*": [12, 15, 20, 30, 38, 41, 41, 43, 47, 52, 54, 55, 57, 62, 66, 68, 74, 85, 87, 91, 97, 97, 98, 104, 109, 121, 122, 124, 130, 132, 133, 134, 144, 167, 171, 172], "ζ = 1": [17, 22, 28, 31, 38, 39, 43, 45, 45, 45, 51, 56, 57, 62, 67, 68, 69, 85, 87, 93, 97, 97, 98, 104, 110, 121, 123, 124, 131, 131, 133, 134, 144, 166, 171, 174]}, "(0, 0, ζ)": {"ζ = 0": [0, 0, 0, 31, 38, 39, 39, 48, 50, 55, 56, 56, 56, 59, 64, 69, 71, 85, 87, 90, 97, 97, 98, 109, 121, 122, 124, 129, 130, 132, 133, 138, 144, 164, 168, 176], "ζ = 1/4*": [9, 12, 22, 27, 32, 43, 44, 46, 49, 56, 56, 56, 56, 59, 64, 68, 72, 83, 85, 87, 97, 97, 101, 107, 122, 123, 125, 129, 131, 133, 133, 137, 146, 160, 171, 176], "ζ = 1/2": [18, 18, 23, 23, 39, 39, 47, 47, 51, 51, 56, 56, 58, 58, 65, 65, 75, 75, 86, 86, 97, 97, 104, 104, 123, 123, 127, 127, 133, 133, 134, 134, 152, 152, 174, 174]}}, "density_of_states": {"bin_width_cm-1": 10, "percent_of_modes": [0, 1, 3, 6, 11, 13, 9, 6, 5, 7, 6, 5, 11, 3, 6, 2, 3, 3]}, "mean_frequency_cm-1": 89, "mean_frequency_by_element_cm-1": {"Cs": 53, "Er": 86, "Cd": 101, "Te": 98}, "debye_temperature_of_the_mean_frequency_K": 171, "widest_gap_cm-1": 0, "zero_point_energy_meV_per_atom": 16.6, "vibrational_free_energy_meV_per_atom": {"50 K": 15, "100 K": 5, "200 K": -28, "298 K": -74, "600 K": -258, "1000 K": -562}, "vibrational_entropy_J_per_K_mol_atoms": {"50 K": 10.8, "100 K": 23.7, "200 K": 39.5, "298 K": 49.2, "600 K": 66.5, "1000 K": 79.2}, "isochoric_heat_capacity_J_per_K_mol_atoms": {"50 K": 15.0, "100 K": 21.4, "200 K": 23.9, "298 K": 24.5, "600 K": 24.8, "1000 K": 24.9}, "isochoric_specific_heat_at_298_K_J_per_g_K": 0.185, "mean_on_site_force_constant_N_per_m": {"Cs": 24, "Er": 85, "Cd": 85, "Te": 83}, "rms_displacement_along_one_axis_at_298_K_Å": {"Cs": 0.159, "Er": 0.115, "Cd": 0.133, "Te": 0.117}, "rms_displacement_along_one_axis_at_0_K_Å": {"Cs": 0.051, "Er": 0.039, "Cd": 0.046, "Te": 0.041}, "rms_displacement_by_axis_at_298_K_Å": {"Cs": {"a": 0.15, "b": 0.144, "c": 0.182}, "Er": {"a": 0.103, "b": 0.133, "c": 0.106}, "Cd": {"a": 0.127, "b": 0.153, "c": 0.116}, "Te": {"a": 0.114, "b": 0.124, "c": 0.113}}}, "ground_state": {"method": "r²SCAN+rVV10", "program": "our DFT code", "energy_above_hull_meV_per_atom": 0, "magnetic_order_without_4f_moments": "none"}, "notes_on_the_results": {"notes": ["The zone's boundary is listed only where a wave doubles the cell. The softest mode there has 52% of its kinetic energy on Te, 32% on Er and 15% on Cd, and moves the atoms mostly along c.", "The spectrum has no gap wider than 6 cm⁻¹.", "The remaining notes are on the crystal's structure and ground state.", "The ground state's band edges weren't searched for again with spin–orbit coupling, so its gap with that may be too wide."]}, "run_times": {"this_property": ["Our DFT code, r²SCAN+rVV10 single point (12 atoms, 80 k-points): 40 s on 4 vCPUs (AMD EPYC).", "Our DFT code, r²SCAN+rVV10 single point, 55 runs: from 20 s (12 atoms, 80 k-points) to 70 s (24 atoms, 40 k-points) on 16 vCPUs (AMD EPYC), summing to 44 min.", "Our DFT code, r²SCAN DFPT permittivity and Born charges with their ground state (12 atoms, 48 k-points, 256-point k-mesh for the field's response in a reduced basis): 3.3 min on 16 vCPUs (AMD EPYC).", "phonopy, phonon spectrum and thermal properties from given force constants (12 atoms): 3 s on 4 vCPUs (AMD EPYC).", "phonopy, phonon density of states from given force constants (12 atoms): 2 s on 4 vCPUs (AMD EPYC).", "phonopy, phonon dispersion from given force constants (12 atoms): 2 s on 4 vCPUs (AMD EPYC).", "Together these used 13 vCPU-hours."]}}